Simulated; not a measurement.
{"formula": "RbNaHfBr6", "space_group": "P-31c", "property": "orbital make-up of the electronic states", "method": {"name": "r²SCAN+rVV10, with Löwdin's projections of the states", "program": "our DFT code", "known_error": "In our tests on 61 crystals, our DFT code and VASP agreed within 0.05 eV on a centre and 1 point on a share nine times in ten, but another choice of orbitals often changes a share by 10 to 60% of itself, and typically moves a centre by 0.1 eV, or by 0.3 for an early metal's d and 0.7 for a metal's p."}, "notes": ["Our DFT code projects the states on free atoms' orbitals, made orthogonal by Löwdin's method, and our own script averages over energy, so counts and shares are approximate.", "A shell's centre is the mean energy of the middle 80% of its filled states, over all its element's atoms, and its marks are the means around their 10% and 90% points. Its count includes its share of the bonds, so a formally empty shell has one too.", "Energies are from the valence-band top, and states are counted down to −17 eV. A shell may have gaps between its marks, so its centre is a mean and needn't be a level. Weight in a distant band can pull a mark far out, and the centre too.", "The shares of the highest filled and the lowest empty state are means over any states that are degenerate with them. Those within 0.3 eV can differ, since a flatter band nearby can outweigh that state.", "The rest of the states lies in shells that aren't named, such as most elements' outer s, or in no orbital, as between the atoms. Most metals' empty p shells aren't projected on, so their neighbours' counts and shares take in part of that weight.", "These states are calculated without spin–orbit coupling, which would split Br 4p, Hf 5d and Rb 4p.", "The remaining notes are on the crystal's structure and ground state.", "The gap of a halide in r²SCAN+rVV10 is typically 25 to 35% too narrow, by our tests.", "With spin–orbit coupling a gap in r²SCAN+rVV10 is usually too narrow, so it needn't be nearer the real one than the gap without."], "values": {"filled_shells": {"Rb 4p": {"electrons_per_atom": 6.0, "centre_eV": -8.9, "lower_mark_eV": -8.9, "upper_mark_eV": -8.9}, "Hf 5d": {"electrons_per_atom": 2.5, "centre_eV": null, "lower_mark_eV": null, "upper_mark_eV": -1.6}, "Br 4p": {"electrons_per_atom": 5.5, "centre_eV": -1.13, "lower_mark_eV": -2.4, "upper_mark_eV": -0.1}}, "shares_within_0.3_eV_of_the_valence_band_top_percent": {"Br 4p": 99, "the rest": 1}, "shares_within_0.3_eV_of_the_conduction_band_bottom_percent": {"Hf 5d": 76, "Br 4p": 17, "the rest": 7}, "shares_of_the_highest_filled_state_percent": {"Br 4p": 99}, "shares_of_the_lowest_empty_state_percent": {"Hf 5d": 75, "Br 4p": 14, "the rest": 11}}, "structure": {"cell": {"a": 7.293, "c": 13.952}, "sites": [["Rb", "2b", 0, 0, 0], ["Na", "2c", "1/3", "2/3", 0.25], ["Hf", "2d", "2/3", "1/3", 0.25], ["Br", "12i", 0.0314, 0.3885, 0.6403]], "relaxed_in": "r²SCAN+rVV10", "starting_structure": "a calculated one from the Alexandria database"}, "ground_state": {"method": "r²SCAN+rVV10", "program": "our DFT code", "energy_above_hull_meV_per_atom": 45, "magnetic_order": "none"}, "notes_on_the_results": {"notes": ["Part of Hf 5d lies far down, among the s bands, which pull its lower mark down to −11.2 eV, and can pull its centre too, which comes out at −2.75 eV, so neither is given as a value.", "The highest energy at which Rb 4p holds most of the states is −8.88 eV, and the next band begins 5.55 eV above that."]}, "run_times": {"this_property": ["Our DFT code, r²SCAN+rVV10 single point with density of states (18 atoms, 48 k-points, 324-point k-mesh for the density of states): 23 s on 16 vCPUs (AMD EPYC)."]}}